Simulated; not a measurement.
{"formula": "YTa2Ga4", "space_group": "I4/mmm", "property": "electric field gradients and quadrupole couplings", "method": {"name": "r²SCAN", "program": "dft", "known_error": "In our tests on 74 crystals, 83 quadrupole couplings of various elements lay typically 10% from the measured ones, and within 25% four times in five, though small ones can be far off."}, "notes": ["The gradients are for atoms at rest. Vzz is the tensor's principal value of largest size. A coupling is the size of eQVzz/h, for the isotope's tabulated quadrupole moment Q (Stone, IAEA, INDC(NDS)-0833, 2021).", "Spin–orbit coupling is left out, which can move the gradients at and beside Ta. In our tests it moved some heavy elements' by next to nothing, and Bi's in Bi₂Se₃ by over half."], "caution": "Some of these results are doubtful; see the notes after them.", "values": {"sites": {"Y": {"Vzz_1e21_V_per_m2": 6.32, "asymmetry": 0.0}, "Ta": {"Vzz_1e21_V_per_m2": -27.4, "asymmetry": 0.0, "isotope": "181Ta", "quadrupole_coupling_size_MHz": 2100, "highest_NQR_line_MHz": 450}, "Ga": {"Vzz_1e21_V_per_m2": -8.09, "asymmetry": 0.08, "Vzz_axis": "at right angles to c", "isotope": "69Ga", "quadrupole_coupling_size_MHz": 33.5, "highest_NQR_line_MHz": 16.8}}}, "structure": {"cell": {"a": 6.712, "c": 5.522}, "sites": [["Y", "2a", 0, 0, 0], ["Ta", "4d", 0, 0.5, 0.25], ["Ga", "8h", 0.3052, 0.3052, 0]], "relaxed_in": "r²SCAN", "starting_structure": "a calculated one, made by putting other elements into a structure from the Materials Project or the Crystallography Open Database and relaxing it with the learned potential PET-OMat"}, "ground_state": {"method": "r²SCAN", "program": "dft", "energy_above_hull_meV_per_atom": 50, "magnetic_order": "none"}, "notes_on_the_results": {"notes": ["Among the atoms of Ga, Vzz lies along 2 different directions.", "By Löwdin's projections, Ga's p orbital along the axis of Vzz holds 0.88 electrons, and the two across it 0.74 each on average. These counts move charge from anions to cations, so they compare only between sites with like neighbours, and to about 0.03 electron. In our tests an imbalance of under 0.2 electron followed the gradient poorly.", "At Y and Ta, a coarser mesh of k-points may change the gradient by up to a quarter, or by 0.04 × 10²¹ V/m² where it is small."]}, "run_times": {"this_property": ["r²SCAN single point with electric field gradients (7 atoms, 15×15×15 k-mesh): 7 s on 16 vCPUs (AMD EPYC).", "r²SCAN single point with electric field gradients (7 atoms, 1,536 k-points): 19 s on 4 vCPUs (AMD EPYC).", "r²SCAN single point (7 atoms, 9×9×9 k-mesh): 17 s on 4 vCPUs (AMD EPYC).", "Together these used 4.3 vCPU-minutes."]}}